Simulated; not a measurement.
{"formula": "Y3Mg2Ag3", "space_group": "Immm", "property": "plasma frequency and Fermi velocity", "method": {"name": "r²SCAN", "program": "The DFT code and BoltzTraP2 26.3.1", "known_error": "In our tests on 28 metals, its plasma frequencies missed the measured ones by 13% in the median and were mostly too high, most of all in the magnets Fe and FeSn, at 1.7 and 2.6 times the measured."}, "notes": ["BoltzTraP2 interpolated the bands from 1449 irreducible k-points. The sums over the Fermi surface are at 300 K, without spin–orbit coupling. The plasma frequency is Drude's, unscreened. All electrons are taken to have one mean free path λ, which isn't calculated. Correlations that make electrons heavier are left out."], "values": {"plasma_frequency_eV": 3.93, "rms_fermi_velocity_1e5_m_per_s": 5.2, "resistivity_times_mean_free_path_1e-16_ohm_m2": 18.1, "lowest_plasma_frequency_eV": 3.54, "highest_plasma_frequency_eV": 4.58, "resistivity_times_mean_free_path_along_best_axis_1e-16_ohm_m2": 14.4, "resistivity_times_mean_free_path_along_worst_axis_1e-16_ohm_m2": 21.1}, "structure": {"cell": {"a": 3.564, "b": 5.166, "c": 20.571}, "sites": [["Y", "2a", 0, 0, 0], ["Y", "4j", 0.5, 0, 0.3773], ["Mg", "4i", 0, 0, 0.2347], ["Ag", "2c", 0.5, 0.5, 0], ["Ag", "4j", 0.5, 0, 0.1266]], "relaxed_in": "r²SCAN", "starting_structure": "a calculated one from the Alexandria database"}, "ground_state": {"method": "r²SCAN", "program": "dft", "energy_above_hull_meV_per_atom": 70, "magnetic_order": "none"}, "notes_on_the_results": {"notes": ["The plasma frequency is 4.58 eV along a, 3.57 along c and 3.54 along b, with a root mean square of 3.93. On their own k-mesh, these sums have 0.52 states per eV and atom at the Fermi level.", "The resistivity times λ is 14.4 × 10⁻¹⁶ Ω m² along a, 20.3 along b and 21.1 along c, with a harmonic mean of 18.1."]}, "run_times": {"this_property": ["r²SCAN single point with band energies (8 atoms, 336 k-points, bands at 80 k-points): 35 s on 4 vCPUs (AMD EPYC).", "r²SCAN single point with band energies, 6 runs (8 atoms, 336 k-points): from 10 s (bands at 229 k-points) to 26 s (bands at 1,449 k-points) on 16 vCPUs, summing to 98 s.", "BoltzTraP2, band interpolation and Boltzmann transport, 4 runs (8 atoms, 6 bands): from 4 s (80 irreducible k-points) to 12 s (1,449 irreducible k-points) on 4 vCPUs (Intel Xeon), summing to 29 s.", "Together these used 30 vCPU-minutes."]}}